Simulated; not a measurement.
{"step": "RhCl(CO)2* → RhCl(CO)* + CO*", "covered_by": "Si*, 10 in the cell, or 9.9 a nm²", "face": "Rh(111)", "about": "Part of a network of reactions for the thermal atomic layer deposition of Rh on itself. The slab was cut from the crystal at rev-vdW-DF2's lattice (a = 3.811 Å), and is 6.6 Å thick, with its lowest 50% of atoms held. In rev-vdW-DF2's tests of this slab with Cl, CO and an adatom, a finer k-mesh than the energies' moved an energy of adsorption by up to 0.01 eV (0.6%), a wider cell (where the site was the same) by 0.04 eV (2.1%), and more held layers by 0.06 eV (3.0%), where the percentages are of those energies' mean size. The clean slab has no moment in rev-vdW-DF2, but r²SCAN+rVV10 has a magnetic state that is 3 meV an atom lower, which isn't used.", "method": "Plane-wave PAW DFT in our DFT code. rev-vdW-DF2 made the structures and vibrations, from starts that learned potentials proposed, and r²SCAN+rVV10, optB88-vdW and RPBE are single points on those structures. optB88-vdW is close kin to rev-vdW-DF2, so their agreement shows little. RPBE has no dispersion, so it binds large fragments too weakly, to the slab and to each other. A star marks what is adsorbed. Energies are electronic, with no zero-point energy unless they say so. PET-MAD ran with D3 dispersion. The slab is Rh64, with its lowest 32 atoms held, in a cell of 1.01 nm² by 25 Å, with a dipole correction. Its k-mesh is 2×2 shifted for structures and 3×3 shifted for energies, which are extrapolated from a Gaussian smearing of 0.2 eV. Each energy had a search for lower electronic states. rev-vdW-DF2's also tested for a magnet, and the other methods have spin only where it found one. In a bond or a structure the slab's atoms are marked (s) and the layer's (l), and z is from the slab's highest atom under the layer alone. Atoms count as bonded within 1.22 times the sum of their covalent radii plus 0.1 Å, and hollows of different stacking aren't told apart. Wavenumbers are with the slab held still, so by the reduced mass the stretch of a bond to one of its atoms is too low, by up to about half where that atom is much the lighter. The layer is held still too, so the stretch of a heavy atom's bond to one of its light atoms can be several times too low. The layer serves as the surface. Its atoms stay near their places in the lowest arrangement found in which all touch the slab, and none of the slab's moves by over about 1.8 Å. Each energy is taken against that layer alone. Whatever the equation names is added to the whole layer. Whether such a layer would form, or last at a process's temperature, isn't tested here. Each reactant and product is at its lowest found, in a cell of its own with the whole layer.", "the_layer_alone_in_rev-vdW-DF2": {"copies_by_their_bonds": {"Si to 3 Rh": 10}, "contacts_of_bonding_length_between_copies": {"Si–Si": 10}}, "search": "The learned potential PET-MAD began 18 scans and 40 guesses with the bonds half made, and refined the lowest. DFT tried 2 of its lowest paths, and a lower one may exist. Moves between sites are taken to be faster than the step.", "known_errors": ["Against 15 barriers of small molecules on Ru, Rh, Ir and NiAl, derived from measurements (three are those of functionals that match molecular beams, one of them RPBE), the mean absolute error was 0.41 eV (46% of the mean size) in rev-vdW-DF2, 0.50 (55%) in r²SCAN+rVV10, 0.35 (39%) in optB88-vdW and 0.16 (18%) in RPBE. On average rev-vdW-DF2 put the 7 from the gas 0.56 eV (77%) too low, the 5 splittings on the surface 0.29 eV (31%) too low and the 3 recombinations 0.28 eV (22%) too high. In rev-vdW-DF2, 29 differences between them of over 0.2 eV (0.87 on average) were 58% off, and 86% had the right sign. So rev-vdW-DF2 missed our pass mark (0.2 eV and 25%, with differences under 50% off and 85% right in sign). RPBE met it. Trends between faces are barely tested. No measured case had a halogen, a precursor or a large ligand, or was on Mo or a silicide.", "In all 26 whole reactions that were checked against tabulated enthalpies (of metal halides, carbonyls and RuO₄), all four methods put the way from the gaseous precursor to the film too far uphill, by a mean 1.6 to 1.9 eV a molecule (47% to 57% of the mean size). Their spread doesn't show this error, and how it's shared among the steps is unknown.", "That check is of clean faces. Among spectators only two values were checked, water's binding among O on Ru and CO's barrier to burning among O on Rh (with 0.44 of a layer, against the measured 0.5), and the mean absolute error was 0.18 eV (20% of the mean size) in rev-vdW-DF2, 0.33 (37%) in r²SCAN+rVV10, 0.18 (21%) in optB88-vdW and 0.27 (30%) in RPBE. These are too few for a pass.", "A lower arrangement may exist. A fragment that is no step's reactant has seldom had such a start.", "Of 161 random states and tops on covered faces, a search twice as long from another seed found one lower by over 0.1 eV for 29 (18%), by 1.12 eV at most, and only a higher one for 25. It found one for 1 of the 2 that had none.", "In 14 random cases with no spin in the narrower cells, VASP's r²SCAN+rVV10 gave the saddles' heights over their two ends within 0.008 eV of this program's on average (1.0% of their mean size), and 0.04 eV at worst."], "outcome": "The top is a saddle that was converged on DFT's forces, with a negative curvature along its mode. DFT relaxations from its two sides gave the structures before and after it. Those could stop at 0.05 eV/Å, so either may be a shelf and no true minimum.", "top_above_the_reactants_eV": {"covered": {"rev-vdW-DF2": 0.32, "r²SCAN+rVV10": 0.52, "optB88-vdW": 0.22, "RPBE": 0.05, "range": "0.47 eV, 169% of their mean size (0.30 eV without RPBE)"}, "clean": {"rev-vdW-DF2": 0.29, "r²SCAN+rVV10": 0.31, "optB88-vdW": 0.27, "RPBE": 0.26}}, "top_above_the_free_molecule_eV": {"covered": {"rev-vdW-DF2": -2.69, "r²SCAN+rVV10": -3.26, "optB88-vdW": -2.66, "RPBE": -1.6, "range": "1.66 eV, 65% of their mean size (0.60 eV without RPBE)", "signs": "agree"}, "clean": {"rev-vdW-DF2": -3.29, "r²SCAN+rVV10": -3.82, "optB88-vdW": -3.26, "RPBE": -1.66}}, "rise_of_the_top_from_the_clean_face_eV": {"rev-vdW-DF2": 0.59, "r²SCAN+rVV10": 0.56, "optB88-vdW": 0.6, "RPBE": 0.06, "range": "0.54 eV, 119% of their mean size (0.04 eV without RPBE)", "signs": "agree"}, "rates": {"about": "By transition-state theory, at kT/h over the highest in free energy of the top and the two sides, with no tunnelling, diffusion or count of equivalent paths. Where two fragments meet, a constant is per site, and is to be multiplied by both coverages. The adsorbate's atoms vibrate harmonically on a rigid slab, with imaginary modes and those under 50 cm⁻¹ raised to that, which understates the entropy of what is loosely bound. They leave out the layer's own vibrations and the entropy of its arrangements. The products apart have no energy here, so no rise to them is counted.", "°C": [200, 300, 400], "forward": {"rev-vdW-DF2_zero_point_change_to_the_top_eV": -0.04, "rev-vdW-DF2_prefactor_over_the_top_at_300_°C_per_s": "8.5e+13", "log10_rate_constant_per_s": {"rev-vdW-DF2": [10.9, 11.5, 11.9], "r²SCAN+rVV10": [8.7, 9.7, 10.4], "optB88-vdW": [11.9, 12.3, 12.7], "RPBE": [13.0, 13.1, 13.1], "range": [4.3, 3.4, 2.7], "range_without_RPBE": [3.2, 2.6, 2.3]}}, "from_the_gas": {"about": "Of an ideal gas that is trapped at every collision, and then either leaves or takes this step, on 15 sites a nm².", "collisions_per_site_and_s_at_10_Pa": [5800.0, 5300.0, 4900.0], "log10_chance_per_collision": {"rev-vdW-DF2": [0.0, 0.0, 0.0], "r²SCAN+rVV10": [0.0, 0.0, 0.0], "optB88-vdW": [0.0, 0.0, 0.0], "RPBE": [0.0, 0.0, 0.0], "range": [0.0, 0.0, 0.0], "range_without_RPBE": [0.0, 0.0, 0.0]}}}, "in_rev-vdW-DF2": {"apart": {"RhCl(CO)2*": "Rh to 1 Rh and 3 Si; C to 1 Rh and 2 Si; O to 1 Si; Cl to 1 Si"}, "along_the_path": {"before": {"eV_against_the_top_on_the_structures_mesh": -0.19, "parting_Rh1–C2_Å": 2.21, "bonded": "Rh to 1 Rh and 3 Si; C to 1 Si; Cl to 1 Si"}, "top": {"eV_against_the_top_on_the_structures_mesh": 0.0, "parting_Rh1–C2_Å": 2.85, "bonded": "Rh to 1 Rh and 3 Si; C to 1 Si; Cl to 1 Si"}, "after": {"eV_against_the_top_on_the_structures_mesh": -0.25, "parting_Rh1–C2_Å": 3.35, "bonded": "Rh to 1 Rh and 3 Si; C to 2 Si; Cl to 1 Si"}}, "at_the_top": {"bonds_to_the_slab_Å": {"Rh1–Si(l)": [2.26, 2.28, 2.85], "Rh1–Rh(s)": [2.94], "C2–Si(l)": [1.99], "Cl6–Si(l)": [2.13]}, "own_bonds_Å": {"C2–O3": 1.17, "Rh1–C4": 1.89, "C4–O5": 1.15, "Rh1–Cl6": 2.72}, "bader_charge_e": -1.81, "bader_charges_e": {"Rh1": -0.43, "C2": 0.48, "O3": -1.06, "C4": 0.98, "O5": -1.09, "Cl6": -0.69}, "work_function_eV": {"the_layer_alone": 5.16, "with_it": 5.18}, "wavenumbers_cm-1": "44i 38 49 72 79 99 114 124 181 193 256 285 337 372 392 448 1814 2014", "structure_Å": "Rh1 0.00 0.00 2.98; C2 -1.14 -2.58 3.40; O3 -1.23 -2.75 4.55; C4 -0.78 0.60 4.59; O5 -1.35 1.01 5.50; Cl6 2.22 -1.31 3.83; Rh(s) -0.24 0.21 0.06; Si(l) -1.80 -0.66 1.78; Si(l) 2.17 -1.31 1.69; Si(l) -0.10 1.91 1.75; Si(l) -1.47 -3.60 1.71"}}, "doubts": ["Some of these results are doubtful; see the notes after them."], "notes_on_the_results": {"doubts": ["RhCl(CO)2* has a pose 0.48 eV lower in rev-vdW-DF2 that counts as broken, though its Rh–Cl distance is only 3.12 Å, so its energy depends on where a bond is taken to end.", "In rev-vdW-DF2 5 of 6 starts of RhCl(CO)2* didn't stay as they were. The lowest of those became Rh(CO)2* + Cl*, 0.48 eV below the given state, which may be short-lived.", "On PET-MAD 69 of 112 starts of RhCl(CO)2* broke up, so it may split as it lands. Its state is only the lowest that stayed whole."]}, "run_times": ["a search for a fragment's layers with the learned potential PET-MAD (84 atoms): 1,274 s on 16 vCPUs (AMD EPYC).", "anneals by molecular dynamics, and relaxations with a learned potential, and not DFT (74 atoms): 108 s on one shared H100.", "relaxations with a learned potential, and not DFT (74 atoms): 1 s on one shared H100.", "rev-vdW-DF2 relaxation of a slab in our DFT code, 5 runs (74 atoms): 38 to 148 s each on 16 vCPUs (AMD EPYC, Intel Xeon).", "rev-vdW-DF2 single point on a slab in our DFT code, with a search for lower electronic states, 4 runs (74 to 80 atoms): 53 to 710 s each on 16 vCPUs (AMD EPYC, Intel Xeon).", "a search for a fragment's poses with the learned potential PET-MAD (80 atoms): 1,673 s on 16 vCPUs (Intel Xeon).", "a search for a step's saddles with the learned potential PET-MAD (80 atoms): 1,963 s on 16 vCPUs (AMD EPYC).", "rev-vdW-DF2 search for a saddle and its ends in our DFT code, with the learned potential PET-MAD choosing the steps (80 atoms): 1,817 s on 16 vCPUs (Intel Xeon).", "r²SCAN+rVV10 single point on a slab in our DFT code, with a search for lower electronic states, 2 runs (74 to 80 atoms): 290 to 506 s each on 16 vCPUs (Intel Xeon).", "optB88-vdW single point on a slab in our DFT code, with a search for lower electronic states, 2 runs (74 to 80 atoms): 53 to 72 s each on 16 vCPUs (AMD EPYC, Intel Xeon).", "RPBE single point on a slab in our DFT code, with a search for lower electronic states, 2 runs (74 to 80 atoms): 54 to 170 s each on 16 vCPUs (AMD EPYC, Intel Xeon).", "rev-vdW-DF2 force constants of an adsorbate by finite differences in our DFT code (80 atoms): 593 s on 16 vCPUs (AMD EPYC)."]}